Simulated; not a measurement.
{"formula": "WNiPd4", "space_group": "C2/c", "property": "relaxed structure and formation energy", "method": {"name": "r²SCAN", "program": "dft", "known_error": "On magnetic metals in our tests, it missed measured formation enthalpies by 0.08 eV per atom and volumes by 2% on average. Its competing phases and elements may have used any of our builds. Put on one zero, their energies agreed within 0.13 meV per atom in nine of ten, but about one magnetic run in fifty ended in another state."}, "notes": ["A learned potential took the relaxation's first steps, and DFT finished it. No distortion of lower symmetry was looked for, except any that an order of spins or orbitals brings, so the crystal may be unstable against one.", "The values with spin–orbit coupling rest on a further run, with no atom moved and the spins started along c. All the others leave it out.", "The hull is built from a list of measured and predicted phases of these elements, in the same method. Most of those were relaxed by a learned potential and then loosely by DFT, which in a few left the potential's cell as it was.", "In our tests the cohesive energies of 22 transition metals missed by 0.4 eV per atom on average, and a compound carries its elements' errors in proportion.", "The states at the Fermi level are averaged over about 0.1 eV.", "A label such as Pd1 counts that element's sites, in the structure's order.", "The formation energy is relative to bcc W, ferromagnetic fcc Ni and fcc Pd (ferromagnetic in r²SCAN, unlike the real metal; the moments lower that metal by about 10 meV per Pd atom).", "Our list of phases has no other structure of this formula, so none was compared."], "caution": "Some of these results are doubtful; see the notes after them.", "structure": {"cell": {"a": 8.154, "b": 4.741, "c": 9.198, "beta": 106.75}, "sites": [["W", "4e", 0, 0.5846, 0.25], ["Ni", "4c", 0.25, 0.25, 0], ["Pd", "8f", 0.0795, 0.2585, 0.4969], ["Pd", "8f", 0.1696, 0.0729, 0.2502]], "relaxed_in": "r²SCAN", "before_relaxation": {"source": "a calculated one from the Alexandria database", "space_group": "C2/c", "cell": {"a": 8.238, "b": 4.792, "c": 9.3, "beta": 106.86}, "sites": [["W", "4e", 0, 0.5843, 0.25], ["Ni", "4c", 0.25, 0.25, 0], ["Pd", "8f", 0.0795, 0.2584, 0.4969], ["Pd", "8f", 0.1696, 0.0725, 0.2504]]}}, "values": {"formation_energy_eV_per_atom": 0.008, "energy_above_hull_meV_per_atom": 104, "cohesive_energy_eV_per_atom": 4.83, "band_gap_eV": 0.0, "states_at_fermi_level_per_eV_per_atom": 0.83, "unenhanced_sommerfeld_coefficient_mJ_per_K2_per_mol_of_atoms": 1.96, "density_g_per_cm3": 13.03, "volume_Å3_per_atom": 14.19, "magnetic_order": "ferromagnetic", "kind_of_order_is_decided_in_this_method": false, "net_moment_μB_per_formula_unit": 0.49, "formation_energy_with_spin_orbit_eV_per_atom": 0.013, "band_gap_with_spin_orbit_eV": 0.0, "dimensions_of_bonding": 3, "is_polar": false, "nearest_neighbours_Å": {"Pd–Pd": 2.64, "W–Pd": 2.67, "Ni–Pd": 2.68}, "neighbours": {"W": "10 Pd at 2.67 to 2.79 Å and 2 Ni at 2.71 Å [anticuboctahedron]", "Ni": "10 Pd at 2.68 to 2.78 Å and 2 W at 2.71 Å [cuboctahedron]", "Pd1": "7 Pd at 2.64 to 2.78 Å, 2 W at 2.67 and 2.70 Å and 3 Ni (1 at 2.70, 1 at 2.71 and 1 at 2.78 Å) [cuboctahedron]", "Pd2": "2 Ni at 2.68 and 2.70 Å, 3 W (1 at 2.69, 1 at 2.70 and 1 at 2.79 Å) and 7 Pd at 2.71 to 2.77 Å [anticuboctahedron]"}, "lowest_mixture_of_other_formulas": [{"formula": "WPd8", "space_group": "I4/mmm", "share_of_atoms": 0.75, "formation_energy_eV_per_atom": -0.107, "structure_is_from": "Alexandria"}, {"formula": "WNi3", "space_group": "Pmmn", "share_of_atoms": 0.222, "formation_energy_eV_per_atom": -0.068, "structure_is_by_analogy": true}, {"formula": "W", "share_of_atoms": 0.028}], "energy_above_that_mixture_meV_per_atom": 104}, "notes_on_the_results": {"notes": ["Another state ties with parallel spins, which are shown by convention.", "The magnetic order is undecided, since the lowest states are too close to rank with confidence. DFT often gives a metal weak moments that the real one lacks, so this one's may not be real.", "Its states at the Fermi level have no value with spin–orbit coupling, since the ground state and the further runs with it and without it don't all have the same net moment, which may or may not be the coupling's doing.", "The moments vanish in a run with spin–orbit coupling, so the magnetic order that is given may exist only without it."]}, "run_times": {"relaxation_and_ground_state": ["The learned potential PET-OMat, first guess at the structure, which DFT may not use (12 atoms): 15 s on 4 vCPUs (Intel Xeon).", "r²SCAN single point, 2 runs (12 atoms): 28 s (200 k-points, light settings) and 31 s (64 k-points, spin-polarised) on 4 vCPUs (Intel Xeon).", "r²SCAN single point, 12 runs: from 12 s (12 atoms, 200 k-points, spin-polarised, light settings) to 5.2 min (24 atoms, 96 k-points, spin-polarised, light settings) on 16 vCPUs (Intel Xeon), summing to 18 min.", "r²SCAN relaxation, 5 runs: from 27 s (12 atoms, 256 k-points, spin-polarised, 5 steps) to 8.8 min (24 atoms, 288 k-points, spin-polarised, 4 steps) on 16 vCPUs (Intel Xeon), summing to 17 min.", "r²SCAN single point, 2 runs (spin-polarised, light settings): 1.9 min (12 atoms, 200 k-points) and 5.8 min (24 atoms, 100 k-points) on 16 vCPUs (Intel Xeon).", "r²SCAN single point with band energies (12 atoms, 576 k-points, bands at 339 k-points, spin-polarised): 78 s on 16 vCPUs (Intel Xeon).", "r²SCAN single point with density of states, 2 runs (12 atoms, 108 k-points, 864-point k-mesh for the density of states, spin-polarised): 33 to 40 s each on 16 vCPUs (Intel Xeon).", "r²SCAN+SOC single point with density of states, 2 runs (12 atoms, 108 k-points, 864-point k-mesh for the density of states): 2.3 to 3.7 min each on 16 vCPUs (Intel Xeon).", "r²SCAN+SOC single point with density of states (12 atoms, 108 k-points, 864-point k-mesh for the density of states): 12 min on 32 vCPUs (Intel Xeon).", "Together these used 20 vCPU-hours."]}}